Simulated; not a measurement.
{"formula": "Ta15W", "space_group": "Pm-3m", "property": "optical response and colour of a metal", "method": {"name": "r²SCAN", "program": "dft", "known_error": "In our tests on 21 metals, its reflectance near 633 nm missed the measured one by 4 percentage points in the median, but by 19 to 28 in copper, TiN and AuAl₂, and in an earlier test by 38 in VN."}, "notes": ["The spectrum is that of independent particles, without local fields or spin–orbit coupling. The free electrons' damping isn't calculated, but taken as 0.1 eV. The transitions between bands are smeared by 0.1 eV, and their lifetimes, which would smooth peaks and dips, are left out.", "A reflectance is a flat surface's at normal incidence, and the colour is that of its mirror reflection in daylight. They and ε are means over polarisations. The film is free-standing and has that mean ε, and the sunlight is AM1.5G. The sphere is far smaller than the wavelength, and a value for a range is a mean over photon energy. The dip is the lowest clear local minimum from 390 to 750 nm, and its place is only rough.", "The lowest plasmon is taken as the first energy at which ε₁ rises through zero with an ε₂ under 2, or under 5 if that zero is sharp. The strongest peak of energy loss can lie far higher. Over 8 eV ε₁ often grazes zero, so the plasmon can be many eV wide, and another zero could have counted. Its energy hasn't been tested against measurement."], "values": {"unscreened_plasma_energy_of_free_electrons_eV": 7.96, "lowest_plasmon_eV": 22.12, "interband_onset_eV": null, "reflectance_percent": {"450 nm": 42, "550 nm": 37, "633 nm": 49, "650 nm": 54}, "permittivity_at_633_nm": {"ε1": -3.1, "ε2": 7.5}, "dip_in_reflectance": {"wavelength_nm": 560, "reflectance_percent": 37}, "interband_ε2": {"0.5 eV": 21, "0.75 eV": 8.5, "1 eV": 6.3, "1.25 eV": 7.0, "1.5 eV": 7.0, "2 eV": 6.9, "3 eV": 15, "5 eV": 15}, "plasmonic_quality_−ε1/ε2_at_633_nm": 0.42, "colour_CIELAB": {"L*": 69, "a*": 8, "b*": -4, "C*": 8}, "sunlight_absorbed_by_an_opaque_piece_percent": 33, "daylight_through_a_10_nm_film_percent": 42, "absorption_of_a_small_sphere_in_water_um2_per_um3": {"400 to 700 nm": 18, "700 to 1350 nm": 4.3}, "mean_interband_ε2_from_800_to_2500_nm": 8.4}, "structure": {"cell": {"a": 6.59}, "sites": [["Ta", "1a", 0, 0, 0], ["Ta", "3c", 0, 0.5, 0.5], ["Ta", "3d", 0.5, 0, 0], ["Ta", "8g", 0.2528, 0.2528, 0.2528], ["W", "1b", 0.5, 0.5, 0.5]], "relaxed_in": "r²SCAN", "starting_structure": "a guess, made by putting other elements into another crystal's structure, and relaxing or resizing it with learned potentials"}, "ground_state": {"method": "r²SCAN", "program": "dft", "energy_above_hull_meV_per_atom": 13, "magnetic_order": "none"}, "notes_on_the_results": {"notes": ["The mean ε₁ first rises through zero at 2.09 eV, but with an ε₂ of 8.3 that is too damped to count as a plasmon. The lowest zero that is sharp, or has little loss, is the plasmon at 22.12 eV.", "Up to 8 eV, the mean ε₂ of the transitions between bands has local peaks of 16 at 3.4 eV and 23 at 5.7 eV. It is already over 1 at 0.3 eV, the lowest energy that is looked at, so no onset is given. A clear window, in which it stays under 1 just above the plasmon, is looked for only where the plasmon lies under 5 eV.", "Between 0.5 and 5 eV, a small sphere of it in water absorbs with its most prominent peak at 1.96 eV, where its cross-section for each volume is 28 μm² per μm³ and ε is −3.1 + 7.6i. The sphere's plasmon needs ε₁ near −3.5 and a small ε₂."]}, "run_times": {"this_property": ["r²SCAN single point with independent-particle optics (16 atoms, 256 k-points, 276 bands, k·p interpolation between the k-points): 3.1 min on 4 vCPUs (AMD EPYC)."]}}